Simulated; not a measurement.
{"material": "amorphous SiO₂/largely crystalline HfO₂ with an oxide layer of 75% Ca and 25% Ra", "family": "dipole layers between amorphous silica and largely crystalline hafnia", "design": {"dopant": "Ca", "codopant": "Ra", "share": 25}, "added_cations_1e14_per_cm2": {"Ca": 5.44, "Ra": 1.81}, "method": "Learned potentials made this structure. NEP89 quenched the two films, and PET-MAD relaxed them, and then, with every mass set to 25 u, melted the middle of the stack at 5000 K, held it at 3200 K for 4.5 ps, cooled it to 1400 K in 9 ps and then to 100 K, and relaxed it. r²SCAN at 500 eV (PAW, Γ point, dipole correction) then relaxed it for up to 12 steps, towards 0.12 eV/Å. Atoms tagged 0 stayed where the potentials put them, and those tagged 2 moved as one body. The undoped stacks' and crystalline oxides' values were calculated beforehand in the DFT code, with the same PAW files. A threshold shift is the vacuum step of a blank, which is the same stack with a layer of HfO₂, less this stack's.", "check_against_measurements": "This method missed its check: for six elements, differences between mean shifts were 0.32 V off, where 0.25 was allowed and predicting no change gives 0.44. That supports a large change's direction, and not its size. The other quantities are unchecked. No measured shift was compared for Ca. No measured shift was compared for Ra.", "limits": "There is no silicon channel, gate metal or fixed charge, and the layer was put at the interface by hand. The potentials have no explicit long-range electrostatics. PET-MAD's energies favour large dipoles more than r²SCAN's do, so it probably exaggerates differences between layers. The slab's free faces can set its gap. The melt's height is fixed by an assumed volume for each oxide, which the added thickness mostly repeats.", "note": "This is one small glass. Its step scatters from glass to glass by 0.6 to 1.2 V, depending on the layer, so only the mean of many is a prediction. A state's shares are as the DFT code divides it among the atoms, and another division would give other shares.", "zero_of_the_shifts": "The blank only adds HfO₂ to HfO₂, which should shift nothing, yet its vacuum step lies 0.26 ± 0.05 V from that of the stack with no layer, for an unknown cause. So the zero of these shifts is unsure by about that much, and those from the blank were mostly more negative than the measured ones.", "threshold_shift_of_all_cells_V": {"mean": -1.107, "standard_error": 0.083, "cells": 127, "mean_from_the_stack_with_no_layer": -0.846}, "r2SCAN": {"vacuum_step_hafnia_less_silica_eV": 1.701, "slab_gap_eV": 2.53, "highest_filled_state_shares": {"Si": 0.0, "O": 0.96, "Hf": 0.04, "Ca": 0.0, "Ra": 0.0}, "lowest_empty_state_shares": {"Si": 0.26, "O": 0.7, "Hf": 0.0, "Ca": 0.04, "Ra": 0.0}, "threshold_shift_V": -3.245, "largest_force_left_eV_per_angstrom": 0.671, "dopants": {"Ca": {"effective_coordination_number": 4.29, "oxygen_bond_angstrom": 2.334, "share_of_its_oxygens_on_Si": 0.61, "share_of_its_oxygens_on_Hf": 0.39}, "Ra": {"effective_coordination_number": 5.66, "oxygen_bond_angstrom": 2.735, "share_of_its_oxygens_on_Si": 0.08, "share_of_its_oxygens_on_Hf": 0.92}}, "Si_O_Si_bridges": 44, "oxygens_on_one_Si": 8, "O_O_bonds": 0}, "structure_from_the_learned_potentials": {"cell_angstrom": [10.5, 10.5, 29.0], "elements": "Si O Si Si Si O O O O Si O O Si O O O O O Si O O Si O O Si Si O Si O Si O O O O Si O O Si O Si O O O Si Si O Si Si Si O Si O O O Si O O O O O O O O Si O O O O O Si O O Hf O Hf O O O O O O Hf O O O Hf Hf O Hf O O Hf Hf Hf O O Hf O Hf O O Hf Hf Hf O Hf O O O Hf O O Hf Hf Hf O O O O O O Hf O O Hf O O O O O O O O O O Hf O O Hf Hf O O O O O O Ca O Ra Ca O Ca O O Ca Ca O Ca Ra O", "tags": "0000100111000100000111001101100111011011100001101100001110011011110010002212121222122121222221112111211221222211221221211221112222211111121111111111111111111111", "positions_angstrom": [[8.664, 9.329, 6.288], [10.185, 8.838, 6.227], [7.684, 6.596, 6.141], [7.259, 2.282, 8.567], [7.936, 8.414, 11.688], [2.057, 10.131, 6.209], [5.978, 1.662, 7.773], [2.371, 5.624, 11.057], [3.823, 7.544, 12.02], [2.792, 2.317, 9.176], [9.453, 3.037, 5.294], [3.985, 9.291, 7.684], [4.941, 5.082, 6.314], [10.066, 9.944, 9.796], [10.035, 4.465, 7.543], [1.264, 8.725, 8.272], [8.048, 9.364, 7.808], [1.68, 3.224, 8.34], [7.469, 8.053, 8.607], [3.778, 10.2, 12.406], [3.592, 7.304, 9.462], [2.837, 8.851, 12.326], [6.226, 5.941, 5.798], [8.746, 0.332, 5.677], [5.161, 4.408, 9.267], [3.738, 6.468, 10.838], [8.416, 2.32, 7.451], [8.97, 0.41, 10.547], [4.078, 3.266, 9.353], [5.539, 1.998, 6.227], [4.389, 0.881, 5.957], [0.017, 5.603, 12.34], [0.359, 7.28, 10.205], [8.086, 1.538, 9.74], [3.386, 0.126, 6.998], [2.781, 1.502, 10.605], [0.212, 4.815, 9.924], [2.026, 5.938, 6.161], [7.764, 9.988, 11.113], [4.11, 0.58, 11.038], [6.712, 3.75, 9.217], [6.88, 1.986, 5.304], [7.811, 8.13, 5.539], [4.512, 8.522, 8.985], [0.859, 4.606, 8.457], [9.791, 1.112, 11.74], [9.318, 1.721, 13.199], [1.22, 8.806, 6.651], [0.784, 5.94, 11.0], [4.992, 5.39, 10.585], [9.922, 4.499, 5.914], [8.8, 5.603, 5.519], [1.813, 5.718, 7.762], [5.887, 7.891, 8.466], [9.32, 4.718, 13.089], [9.984, 3.222, 13.305], [6.706, 8.306, 12.671], [4.932, 5.23, 7.917], [3.539, 5.602, 5.696], [1.886, 9.151, 10.976], [9.968, 0.877, 14.405], [0.9, 5.006, 5.398], [4.612, 9.799, 10.055], [0.774, 8.826, 9.828], [7.858, 7.633, 10.137], [9.379, 8.199, 12.241], [4.967, 3.49, 6.003], [1.839, 7.519, 5.908], [2.049, 8.658, 13.664], [8.409, 1.913, 5.88], [7.998, 6.759, 7.755], [3.024, 1.074, 8.242], [6.155, 5.206, 22.18], [7.267, 3.456, 21.89], [4.642, 10.378, 19.62], [9.988, 10.454, 21.692], [3.146, 3.555, 17.715], [7.598, 1.707, 23.704], [5.926, 5.044, 20.065], [4.789, 1.704, 23.656], [9.987, 3.449, 21.688], [3.491, 10.454, 23.279], [1.297, 5.197, 16.072], [2.019, 10.453, 21.887], [7.269, 10.458, 21.89], [9.866, 7.076, 19.612], [0.904, 1.703, 22.169], [8.683, 1.664, 19.886], [0.905, 8.704, 22.172], [2.347, 8.705, 23.702], [2.346, 1.706, 23.695], [8.743, 3.454, 23.277], [0.905, 5.202, 22.17], [9.779, 3.438, 19.574], [8.525, 0.361, 17.767], [8.02, 4.617, 12.125], [6.156, 8.708, 22.178], [5.891, 6.741, 18.073], [7.133, 5.133, 18.386], [8.307, 3.375, 18.013], [4.739, 10.456, 21.696], [4.452, 7.082, 19.404], [1.928, 5.252, 18.187], [8.742, 10.456, 23.279], [7.6, 5.205, 23.706], [1.867, 1.78, 18.276], [10.041, 1.705, 23.648], [4.79, 5.205, 23.655], [2.018, 6.954, 21.888], [6.153, 1.707, 22.179], [5.731, 3.431, 18.008], [8.313, 6.173, 17.104], [3.492, 6.953, 23.28], [3.489, 3.454, 23.279], [9.835, 10.396, 19.452], [9.986, 6.953, 21.688], [4.789, 8.703, 23.652], [3.419, 1.653, 19.556], [2.346, 5.204, 23.701], [10.067, 8.098, 15.635], [5.932, 1.742, 20.094], [8.745, 6.954, 23.28], [7.599, 8.71, 23.706], [0.698, 1.77, 20.039], [4.433, 3.538, 19.629], [3.376, 5.225, 19.769], [4.738, 6.954, 21.695], [10.041, 5.202, 23.645], [4.738, 3.454, 21.696], [2.018, 3.456, 21.884], [10.041, 8.699, 23.648], [5.47, 0.458, 17.863], [0.57, 8.713, 20.094], [8.725, 8.617, 19.132], [0.709, 5.089, 19.959], [10.019, 6.232, 16.085], [3.459, 8.916, 19.076], [7.267, 6.957, 21.895], [4.875, 2.208, 16.539], [7.173, 1.698, 18.47], [2.958, 1.295, 16.525], [0.494, 3.243, 17.871], [5.813, 8.742, 20.063], [8.653, 5.314, 19.692], [3.183, 6.712, 17.79], [0.7, 0.167, 17.951], [10.426, 9.222, 13.81], [0.411, 6.726, 17.944], [7.327, 8.66, 16.929], [8.341, 5.321, 10.065], [4.531, 3.09, 14.794], [9.13, 1.954, 16.248], [7.708, 1.722, 13.292], [5.301, 1.536, 11.52], [6.252, 10.456, 12.888], [2.322, 3.395, 15.366], [6.807, 1.824, 16.2], [6.106, 3.225, 13.044], [2.164, 8.84, 16.691], [9.072, 5.317, 14.532]]}, "structure_after_r2SCAN": {"cell_angstrom": [10.5, 10.5, 29.0], "elements": "Si O Si Si Si O O O O Si O O Si O O O O O Si O O Si O O Si Si O Si O Si O O O O Si O O Si O Si O O O Si Si O Si Si Si O Si O O O Si O O O O O O O O Si O O O O O Si O O Hf O Hf O O O O O O Hf O O O Hf Hf O Hf O O Hf Hf Hf O O Hf O Hf O O Hf Hf Hf O Hf O O O Hf O O Hf Hf Hf O O O O O O Hf O O Hf O O O O O O O O O O Hf O O Hf Hf O O O O O O Ca O Ra Ca O Ca O O Ca Ca O Ca Ra O", "tags": "0000100111000100000111001101100111011011100001101100001110011011110010002212121222122121222221112111211221222211221221211221112222211111121111111111111111111111", "positions_angstrom": [[8.664, 9.329, 6.288], [10.185, 8.838, 6.227], [7.684, 6.596, 6.141], [7.259, 2.282, 8.567], [8.001, 8.49, 11.638], [2.057, 10.131, 6.209], [5.978, 1.662, 7.773], [2.304, 5.696, 11.085], [3.857, 7.561, 11.974], [2.798, 2.302, 9.201], [9.453, 3.037, 5.294], [3.985, 9.291, 7.684], [4.941, 5.082, 6.314], [10.025, 9.928, 9.638], [10.035, 4.465, 7.543], [1.264, 8.725, 8.272], [8.048, 9.364, 7.808], [1.68, 3.224, 8.34], [7.469, 8.053, 8.607], [3.647, 10.156, 12.429], [3.589, 7.29, 9.425], [2.765, 8.791, 12.282], [6.226, 5.941, 5.798], [8.746, 0.332, 5.677], [5.156, 4.402, 9.273], [3.71, 6.471, 10.817], [8.416, 2.32, 7.451], [8.959, 0.37, 10.463], [4.088, 3.248, 9.321], [5.539, 1.998, 6.227], [4.389, 0.881, 5.957], [-0.184, 5.746, 12.285], [0.274, 7.228, 10.065], [8.104, 1.551, 9.71], [3.386, 0.126, 6.998], [2.823, 1.488, 10.62], [0.228, 4.777, 9.929], [2.026, 5.938, 6.161], [7.707, 9.993, 10.973], [4.132, 0.528, 11.116], [6.701, 3.761, 9.133], [6.88, 1.986, 5.304], [7.811, 8.13, 5.539], [4.512, 8.522, 8.985], [0.859, 4.606, 8.457], [9.894, 1.0, 11.597], [9.638, 1.744, 13.026], [1.22, 8.806, 6.651], [0.711, 5.97, 10.989], [4.941, 5.389, 10.56], [9.922, 4.499, 5.914], [8.8, 5.603, 5.519], [1.813, 5.718, 7.762], [5.887, 7.891, 8.466], [9.256, 4.517, 12.774], [10.328, 3.229, 12.806], [6.903, 8.335, 12.758], [4.932, 5.23, 7.917], [3.539, 5.602, 5.696], [1.845, 9.078, 10.912], [10.452, 1.053, 14.237], [0.9, 5.006, 5.398], [4.581, 9.764, 10.071], [0.701, 8.798, 9.806], [7.854, 7.616, 10.129], [9.525, 8.474, 12.015], [4.967, 3.49, 6.003], [1.839, 7.519, 5.908], [1.908, 8.44, 13.541], [8.409, 1.913, 5.88], [7.998, 6.759, 7.755], [3.024, 1.074, 8.242], [5.77, 4.616, 21.768], [6.881, 2.866, 21.477], [4.3, 9.79, 19.216], [9.603, 9.864, 21.28], [2.696, 2.956, 17.414], [7.212, 1.117, 23.291], [5.545, 4.419, 19.646], [4.403, 1.114, 23.243], [9.602, 2.859, 21.276], [3.105, 9.863, 22.866], [0.861, 4.642, 15.711], [1.633, 9.863, 21.474], [6.883, 9.868, 21.478], [9.43, 6.534, 19.209], [0.518, 1.113, 21.757], [8.281, 1.083, 19.471], [0.52, 8.113, 21.759], [1.961, 8.114, 23.289], [1.96, 1.116, 23.282], [8.357, 2.864, 22.864], [0.52, 4.612, 21.758], [9.394, 2.877, 19.174], [8.076, -0.129, 17.252], [8.081, 4.367, 11.706], [5.77, 8.118, 21.766], [5.492, 6.129, 17.676], [6.737, 4.559, 17.99], [7.875, 2.792, 17.544], [4.354, 9.866, 21.283], [4.084, 6.493, 19.031], [1.557, 4.689, 17.798], [8.357, 9.866, 22.866], [7.214, 4.615, 23.294], [1.456, 1.204, 17.88], [9.655, 1.114, 23.236], [4.404, 4.615, 23.242], [1.632, 6.363, 21.476], [5.767, 1.117, 21.767], [5.341, 2.796, 17.563], [7.947, 5.646, 16.768], [3.106, 6.363, 22.868], [3.103, 2.863, 22.866], [9.431, 9.807, 19.032], [9.6, 6.362, 21.276], [4.404, 8.113, 23.239], [3.049, 1.029, 19.125], [1.96, 4.613, 23.288], [9.706, 7.598, 15.228], [5.547, 1.151, 19.697], [8.36, 6.364, 22.867], [7.214, 8.12, 23.293], [0.314, 1.212, 19.626], [4.025, 2.95, 19.234], [2.994, 4.648, 19.4], [4.352, 6.364, 21.283], [9.655, 4.612, 23.232], [4.352, 2.864, 21.284], [1.632, 2.865, 21.471], [9.656, 8.109, 23.235], [5.164, -0.101, 17.429], [0.159, 8.147, 19.664], [8.319, 8.088, 18.718], [0.317, 4.466, 19.531], [9.652, 5.76, 15.772], [3.094, 8.336, 18.73], [6.882, 6.367, 21.483], [4.324, 1.669, 16.117], [6.772, 1.138, 18.107], [2.524, 0.73, 16.089], [0.025, 2.602, 17.418], [5.462, 8.153, 19.635], [8.26, 4.722, 19.293], [2.823, 6.115, 17.416], [0.241, -0.365, 17.506], [10.366, 9.158, 13.859], [0.051, 6.201, 17.585], [6.83, 8.122, 16.536], [8.387, 5.309, 9.842], [4.007, 2.884, 14.623], [8.983, 1.489, 15.999], [8.074, 1.743, 13.396], [5.354, 1.404, 11.616], [6.36, 10.532, 13.132], [1.703, 2.788, 14.836], [6.063, 1.211, 15.161], [6.162, 3.034, 13.711], [1.815, 8.24, 16.44], [8.672, 4.681, 14.263]]}, "run_times": ["melt and quench of 2 cells with the learned potential PET-MAD, 64 runs (160 atoms): 3,443 to 6,582 s each on 4 vCPUs (AMD EPYC, Intel Xeon).", "r²SCAN relaxation, 127 runs (160 atoms): 231 to 2,718 s each on 16 vCPUs (AMD EPYC, Intel Xeon).", "HSE06 single point, 4 runs (160 atoms): 812 to 946 s each on 16 vCPUs (Intel Xeon)."]}